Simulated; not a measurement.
{"formula": "La2Ga3Si", "space_group": "Pmm2", "property": "electric field gradients and quadrupole couplings", "method": {"name": "r²SCAN", "program": "dft", "known_error": "In our tests on 74 crystals, 83 quadrupole couplings of various elements lay typically 10% from the measured ones, and within 25% four times in five, though small ones can be far off."}, "notes": ["The gradients are for atoms at rest. Vzz is the tensor's principal value of largest size. A coupling is the size of eQVzz/h, for the isotope's tabulated quadrupole moment Q (Stone, IAEA, INDC(NDS)-0833, 2021). A site's number counts its element's sites in the structure's order."], "caution": "Some of these results are doubtful; see the notes after them.", "structure": {"cell": {"a": 4.227, "b": 4.492, "c": 7.317}, "sites": [["La", "1a", 0, 0, 0], ["La", "1c", 0.5, 0, 0.4914], ["Ga", "1b", 0, 0.5, 0.3296], ["Ga", "1b", 0, 0.5, 0.6649], ["Ga", "1d", 0.5, 0.5, 0.8295], ["Si", "1d", 0.5, 0.5, 0.1606]], "relaxed_in": "r²SCAN", "starting_structure": "a calculated one from the Alexandria database"}, "values": {"sites": {"La1": {"Vzz_1e21_V_per_m2": 4.06, "asymmetry": 0.66, "isotope": "139La", "quadrupole_coupling_size_MHz": 20.2, "highest_NQR_line_MHz": 4.13}, "La2": {"Vzz_1e21_V_per_m2": 4.88, "asymmetry": 0.55, "isotope": "139La", "quadrupole_coupling_size_MHz": 24.3, "highest_NQR_line_MHz": 5.05}, "Ga1": {"Vzz_1e21_V_per_m2": 2.54, "asymmetry": 0.79, "Vzz_axis": "along a", "isotope": "69Ga", "quadrupole_coupling_size_MHz": 10.5, "highest_NQR_line_MHz": 5.78}, "Ga2": {"Vzz_1e21_V_per_m2": 0.78, "asymmetry": 0.6, "Vzz_axis": "along c (towards a neighbouring Ga)", "isotope": "69Ga", "quadrupole_coupling_size_MHz": 3.21, "highest_NQR_line_MHz": 1.7}, "Ga3": {"Vzz_1e21_V_per_m2": 1.6, "asymmetry": 0.92, "Vzz_axis": "along c (towards a neighbouring Si)", "isotope": "69Ga", "quadrupole_coupling_size_MHz": 6.61, "highest_NQR_line_MHz": 3.74}, "Si": {"Vzz_1e21_V_per_m2": -2.13, "asymmetry": 0.34}}}, "ground_state": {"method": "r²SCAN", "program": "dft", "energy_above_hull_meV_per_atom": 0, "magnetic_order": "none"}, "notes_on_the_results": {"notes": ["By Löwdin's projections, Ga1's p orbital along the axis of Vzz holds 0.71 electrons, and the two across it 0.83 each on average; Ga2's p orbital along the axis of Vzz holds 0.75 electrons, and the two across it 0.80 each on average; Ga3's p orbital along the axis of Vzz holds 0.72 electrons, and the two across it 0.82 each on average. These counts move charge from anions to cations, so they compare only between sites with like neighbours, and to about 0.03 electron. In our tests an imbalance of under 0.2 electron followed the gradient poorly.", "At La1, La2 and Si, a coarser mesh of k-points may change the gradient by up to a quarter, or by 0.04 × 10²¹ V/m² where it is small.", "Where the asymmetry is near 1, Vzz's sign and axis say little."]}, "run_times": {"this_property": ["r²SCAN single point with electric field gradients (6 atoms, 2,704 k-points): 27 s on 16 vCPUs (AMD EPYC).", "r²SCAN single point with electric field gradients (6 atoms, 1,320 k-points): 52 s on 4 vCPUs (AMD EPYC).", "r²SCAN single point (6 atoms, 630 k-points): 36 s on 4 vCPUs (AMD EPYC).", "Together these used 13 vCPU-minutes."]}}